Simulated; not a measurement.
{"formula": "CaZrPt2As2", "space_group": "P6_3/mmc", "property": "Bader charges", "method": {"name": "r²SCAN, with Bader's analysis of the density", "program": "our DFT code", "known_error": "In our tests on over 100 crystals, our DFT code's and VASP's mean charges of an element differed by 0.01 e in the median, and by about 0.3 e at most, in perchlorates, where our DFT code's match a calculation with all the electrons."}, "notes": ["A Bader charge is not an oxidation state: in a salt it's usually smaller, and in an alloy it also counts how the atoms share the space.", "Our own script averages the atoms' charges, and gives any maximum of the density on a bond between two like atoms of a non-metal or metalloid to those atoms.", "Electrons between the atoms, as in an electride, count as an atom's unless the density has a maximum there.", "The values leave out spin–orbit coupling."], "values": {"mean_charges_e": {"Ca": 1.45, "Zr": 1.91, "Pt": -1.12, "As": -0.55}, "mean_basin_volumes_Å3": {"Ca": 13.6, "Zr": 13.3, "Pt": 23.4, "As": 22.4}}, "structure": {"cell": {"a": 4.208, "c": 15.458}, "sites": [["Ca", "2a", 0, 0, 0], ["Zr", "2b", 0, 0, 0.25], ["Pt", "4f", "1/3", "2/3", 0.1544], ["As", "4f", "1/3", "2/3", 0.6196]], "relaxed_in": "r²SCAN", "starting_structure": "a calculated one, made by putting other elements into a structure from the Materials Project or the Crystallography Open Database and relaxing it with the learned potential PET-OMat"}, "ground_state": {"method": "r²SCAN", "program": "our DFT code", "energy_above_hull_meV_per_atom": 35, "magnetic_order": "none"}, "run_times": {"this_property": ["Our DFT code, r²SCAN single point with Bader charges (12 atoms, 576 k-points): 37 s on 4 vCPUs (AMD EPYC)."]}}